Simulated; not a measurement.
{"series": "Responses to fields and strains: HfO2 with n Si on cation sites, in a cell of 32 formula units, as a (001) film at -2% strain", "what_changes": "the number n", "about": "These values are gathered from the members' own records, and the series may have further members that aren't given here. A pair of members is compared in the methods that have both. The methods disagree on it if two put it in opposite orders, each by more than any stated margin, and it's otherwise too close to tell if one is within that margin. Signs are counted likewise. A percentage is null where the mean size is within the margin. Agreement between methods doesn't show that they're right.", "quantities": [{"quantity": "the polar phase's static permittivity normal to the film", "methods_and_checks": ["DFT, for one domain at 0 K, from structures that the learned potential PET-MAD proposed. Each functional has its own relaxations. Against measurements, the static permittivity of stress-free cells in r²SCAN+rVV10 had errors of −31 to +145% (8 values) in HfO2 and its alloys and −11 to +27% (6 values) in ZrO2 and its alloys."], "members": [{"member": "n = 0 (Hf32O64)", "r²SCAN+rVV10": 20.4, "r²SCAN": 20.9, "PBEsol": 21.3, "LDA": 20.2}, {"member": "n = 2 (Hf30Si2O64)", "r²SCAN+rVV10": 26.9, "r²SCAN": 26.6, "PBEsol": 28.8, "LDA": 23.9}], "agreement": {"margin": 0.2, "all methods": {"on_each_member's_sign": {"agree": 2, "disagree": 0}, "on_each_pair's_order": {"agree": 1, "disagree": 0}}, "r²SCAN against r²SCAN+rVV10": {"on_each_member's_sign": {"agree": 2, "disagree": 0}, "on_each_pair's_order": {"agree": 1, "disagree": 0}, "mean_difference": 0.1, "mean_absolute_difference_as_percent_of_the_mean_size": 1.7, "mean_absolute_difference_in_changes_between_members_as_percent_of_their_mean_size": 12.3}, "PBEsol against r²SCAN+rVV10": {"on_each_member's_sign": {"agree": 2, "disagree": 0}, "on_each_pair's_order": {"agree": 1, "disagree": 0}, "mean_difference": 1.4, "mean_absolute_difference_as_percent_of_the_mean_size": 5.9, "mean_absolute_difference_in_changes_between_members_as_percent_of_their_mean_size": 15.4}, "LDA against r²SCAN+rVV10": {"on_each_member's_sign": {"agree": 2, "disagree": 0}, "on_each_pair's_order": {"agree": 1, "disagree": 0}, "mean_difference": -1.6, "mean_absolute_difference_as_percent_of_the_mean_size": 6.8, "mean_absolute_difference_in_changes_between_members_as_percent_of_their_mean_size": 43.1}}}, {"quantity": "the polar phase's e33, in C/m²", "methods_and_checks": ["DFT, for one domain at 0 K, from structures that the learned potential PET-MAD proposed. Each functional has its own relaxations. Signs are for an axis along the polarisation, as counted from the fluorite structure. This quantity wasn't checked against measurements in HfO2 or ZrO2."], "members": [{"member": "n = 0 (Hf32O64)", "r²SCAN+rVV10": -0.82, "r²SCAN": -0.65, "PBEsol": -0.75, "LDA": -0.92}, {"member": "n = 2 (Hf30Si2O64)", "r²SCAN+rVV10": -0.97, "r²SCAN": -0.93, "PBEsol": -0.9, "LDA": -0.94}], "agreement": {"margin": 0.015, "all methods": {"on_each_member's_sign": {"agree": 2, "disagree": 0}, "on_each_pair's_order": {"agree": 1, "disagree": 0}}, "r²SCAN against r²SCAN+rVV10": {"on_each_member's_sign": {"agree": 2, "disagree": 0}, "on_each_pair's_order": {"agree": 1, "disagree": 0}, "mean_difference": 0.105, "mean_absolute_difference_as_percent_of_the_mean_size": 11.7, "mean_absolute_difference_in_changes_between_members_as_percent_of_their_mean_size": 86.7}, "PBEsol against r²SCAN+rVV10": {"on_each_member's_sign": {"agree": 2, "disagree": 0}, "on_each_pair's_order": {"agree": 1, "disagree": 0}, "mean_difference": 0.07, "mean_absolute_difference_as_percent_of_the_mean_size": 7.8, "mean_absolute_difference_in_changes_between_members_as_percent_of_their_mean_size": 0.0}, "LDA against r²SCAN+rVV10": {"on_each_member's_sign": {"agree": 2, "disagree": 0}, "on_each_pair's_order": {"agree": 1, "disagree": 0}, "mean_difference": -0.035, "mean_absolute_difference_as_percent_of_the_mean_size": 7.3, "mean_absolute_difference_in_changes_between_members_as_percent_of_their_mean_size": 86.7}}}, {"quantity": "the polar phase's d33 with its plane clamped, in pm/V", "methods_and_checks": ["DFT, for one domain at 0 K, from structures that the learned potential PET-MAD proposed. Each functional has its own relaxations. Signs are for an axis along the polarisation, as counted from the fluorite structure. This quantity wasn't checked against measurements in HfO2 or ZrO2."], "members": [{"member": "n = 0 (Hf32O64)", "r²SCAN+rVV10": -1.87, "r²SCAN": -1.47, "PBEsol": -1.77, "LDA": -2.09}, {"member": "n = 2 (Hf30Si2O64)", "r²SCAN+rVV10": -2.39, "r²SCAN": -2.31, "PBEsol": -2.36, "LDA": -2.25}], "agreement": {"margin": 0.05, "all methods": {"on_each_member's_sign": {"agree": 2, "disagree": 0}, "on_each_pair's_order": {"agree": 1, "disagree": 0}}, "r²SCAN against r²SCAN+rVV10": {"on_each_member's_sign": {"agree": 2, "disagree": 0}, "on_each_pair's_order": {"agree": 1, "disagree": 0}, "mean_difference": 0.24, "mean_absolute_difference_as_percent_of_the_mean_size": 11.3, "mean_absolute_difference_in_changes_between_members_as_percent_of_their_mean_size": 61.5}, "PBEsol against r²SCAN+rVV10": {"on_each_member's_sign": {"agree": 2, "disagree": 0}, "on_each_pair's_order": {"agree": 1, "disagree": 0}, "mean_difference": 0.065, "mean_absolute_difference_as_percent_of_the_mean_size": 3.1, "mean_absolute_difference_in_changes_between_members_as_percent_of_their_mean_size": 13.5}, "LDA against r²SCAN+rVV10": {"on_each_member's_sign": {"agree": 2, "disagree": 0}, "on_each_pair's_order": {"agree": 1, "disagree": 0}, "mean_difference": -0.04, "mean_absolute_difference_as_percent_of_the_mean_size": 8.5, "mean_absolute_difference_in_changes_between_members_as_percent_of_their_mean_size": 69.2}}}, {"quantity": "the tetragonal phase's static permittivity normal to the film, with its fourfold axis along the film's normal", "methods_and_checks": ["DFT, for one domain at 0 K, from structures that the learned potential PET-MAD proposed. Each functional has its own relaxations. Against measurements, the static permittivity of stress-free cells in r²SCAN+rVV10 had errors of −31 to +145% (8 values) in HfO2 and its alloys and −11 to +27% (6 values) in ZrO2 and its alloys."], "members": [{"member": "n = 0 (Hf32O64)", "r²SCAN+rVV10": 16.5, "r²SCAN": 16.4, "PBEsol": 17.6, "LDA": 17.8}, {"member": "n = 2 (Hf30Si2O64)", "note": "In every method the tetragonal cell has distorted with the cell's own period, and only 20 to 47% of the Hf and Zr that could have eight bonds keep them. That can halve its permittivity.", "r²SCAN+rVV10": 20.4, "r²SCAN": 19.2, "PBEsol": 19.7, "LDA": 30.7}], "agreement": {"margin": 0.2, "all methods": {"on_each_member's_sign": {"agree": 2, "disagree": 0}, "on_each_pair's_order": {"agree": 1, "disagree": 0}}, "r²SCAN against r²SCAN+rVV10": {"on_each_member's_sign": {"agree": 2, "disagree": 0}, "on_each_pair's_order": {"agree": 1, "disagree": 0}, "mean_difference": -0.65, "mean_absolute_difference_as_percent_of_the_mean_size": 3.5, "mean_absolute_difference_in_changes_between_members_as_percent_of_their_mean_size": 28.2}, "PBEsol against r²SCAN+rVV10": {"on_each_member's_sign": {"agree": 2, "disagree": 0}, "on_each_pair's_order": {"agree": 1, "disagree": 0}, "mean_difference": 0.2, "mean_absolute_difference_as_percent_of_the_mean_size": 4.9, "mean_absolute_difference_in_changes_between_members_as_percent_of_their_mean_size": 46.2}, "LDA against r²SCAN+rVV10": {"on_each_member's_sign": {"agree": 2, "disagree": 0}, "on_each_pair's_order": {"agree": 1, "disagree": 0}, "mean_difference": 5.8, "mean_absolute_difference_as_percent_of_the_mean_size": 31.4, "mean_absolute_difference_in_changes_between_members_as_percent_of_their_mean_size": 230.8}}}, {"quantity": "the monoclinic phase's static permittivity normal to the film, with its long axis (when stress-free) along the film's normal and its twofold axis in the film's plane", "methods_and_checks": ["DFT, for one domain at 0 K, from structures that the learned potential PET-MAD proposed. Each functional has its own relaxations. Against measurements, the static permittivity of stress-free cells in r²SCAN+rVV10 had errors of −31 to +145% (8 values) in HfO2 and its alloys and −11 to +27% (6 values) in ZrO2 and its alloys."], "members": [{"member": "n = 0 (Hf32O64)", "r²SCAN+rVV10": 14.3, "r²SCAN": 14.5, "PBEsol": 14.9, "LDA": 14.2}, {"member": "n = 2 (Hf30Si2O64)", "r²SCAN+rVV10": 15.2, "r²SCAN": 14.9, "PBEsol": 15.6, "LDA": 14.7}], "agreement": {"margin": 0.2, "all methods": {"on_each_member's_sign": {"agree": 2, "disagree": 0}, "on_each_pair's_order": {"agree": 1, "disagree": 0}}, "r²SCAN against r²SCAN+rVV10": {"on_each_member's_sign": {"agree": 2, "disagree": 0}, "on_each_pair's_order": {"agree": 1, "disagree": 0}, "mean_difference": -0.05, "mean_absolute_difference_as_percent_of_the_mean_size": 1.7, "mean_absolute_difference_in_changes_between_members_as_percent_of_their_mean_size": 55.6}, "PBEsol against r²SCAN+rVV10": {"on_each_member's_sign": {"agree": 2, "disagree": 0}, "on_each_pair's_order": {"agree": 1, "disagree": 0}, "mean_difference": 0.5, "mean_absolute_difference_as_percent_of_the_mean_size": 3.4, "mean_absolute_difference_in_changes_between_members_as_percent_of_their_mean_size": 22.2}, "LDA against r²SCAN+rVV10": {"on_each_member's_sign": {"agree": 2, "disagree": 0}, "on_each_pair's_order": {"agree": 1, "disagree": 0}, "mean_difference": -0.3, "mean_absolute_difference_as_percent_of_the_mean_size": 2.0, "mean_absolute_difference_in_changes_between_members_as_percent_of_their_mean_size": 44.4}}}]}